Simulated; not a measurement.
{"formula": "VCrGa", "space_group": "I4mm", "property": "electric field gradients and quadrupole couplings", "method": {"name": "r²SCAN", "program": "dft", "known_error": "In our tests on 74 crystals, none a known magnet or with a U, 83 quadrupole couplings lay typically 10% from the measured ones, but small ones can be far off, and in four salts with nearly degenerate d orbitals Fe's Mössbauer splittings were mostly 1.6 to 3 times too large."}, "notes": ["The gradients are for atoms at rest. Vzz is the tensor's principal value of largest size. A coupling is the size of eQVzz/h, for the isotope's tabulated quadrupole moment Q (Stone, IAEA, INDC(NDS)-0833, 2021).", "The gradients are those of the magnetic state, whose order, uneven filling of the orbitals or slight distortion can give a site a gradient or an asymmetry that the structure's symmetry forbids. Where it makes a site's atoms differ, the largest is given. An NQR line leaves out the hyperfine field of that order, which would split it.", "The remaining notes are on the crystal's structure and ground state.", "r²SCAN can choose the wrong magnetic order, or give one to a crystal that really has none."], "caution": "The crystal's structure or ground state is in some doubt; see the notes after the results.", "structure": {"cell": {"a": 3.143, "c": 8.374}, "sites": [["V", "2a", 0, 0, 0], ["Cr", "2a", 0, 0, 0.3507], ["Ga", "2a", 0, 0, 0.6781]], "relaxed_in": "r²SCAN", "starting_structure": "a calculated one from the Alexandria database"}, "values": {"sites": {"V": {"Vzz_1e21_V_per_m2": -2.26, "asymmetry": 0.0, "isotope": "51V", "quadrupole_coupling_size_MHz": 2.84, "highest_NQR_line_MHz": 0.608}, "Cr": {"Vzz_1e21_V_per_m2": -4.05, "asymmetry": 0.0, "isotope": "53Cr", "quadrupole_coupling_size_MHz": 14.7, "highest_NQR_line_MHz": 7.35}, "Ga": {"Vzz_1e21_V_per_m2": -6.47, "asymmetry": 0.0, "Vzz_axis": "along c (along its bonds to Cr and V)", "isotope": "69Ga", "quadrupole_coupling_size_MHz": 26.8, "highest_NQR_line_MHz": 13.4}}}, "ground_state": {"method": "r²SCAN", "program": "dft", "energy_above_hull_meV_per_atom": 0, "magnetic_order": "ferrimagnetic"}, "notes_on_the_results": {"notes": ["By Löwdin's projections, Ga's p orbital along the axis of Vzz holds 0.98 electrons, and the two across it 0.80 each on average. These counts move charge from anions to cations, so they compare only between sites with like neighbours, and to about 0.03 electron. In our tests an imbalance of under 0.2 electron followed the gradient poorly.", "The remaining notes are on the crystal's structure and ground state.", "Calculated moments can open a gap as narrow as this crystal's in one that is really a metal, as r²SCAN's do in TaSe₂, though a real gap may also be wider."]}, "run_times": {"this_property": ["r²SCAN single point with electric field gradients (3 atoms, 864 k-points, spin-polarised): 24 s on 4 vCPUs (AMD EPYC).", "r²SCAN single point (3 atoms, 864 k-points, spin-polarised): 26 s on 4 vCPUs (AMD EPYC).", "Together these used 3.3 vCPU-minutes."]}}